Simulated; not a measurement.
{"formula": "Dy3Cu3Sb4", "space_group": "I-43d", "property": "relaxed structure and formation energy", "method": {"name": "r²SCAN", "program": "our DFT code", "known_error": "On compounds of trivalent lanthanides with 4f in the core in our tests, it missed measured volumes by 1.5% and five formation enthalpies by 0.1 eV per atom on average. Its competing phases and elements may have used one too. Put on one zero, their energies agreed within 0.13 meV per atom in nine of ten, but about one magnetic run in fifty ended in another state."}, "notes": ["A learned potential took the relaxation's first steps, and DFT finished it. No distortion of lower symmetry was looked for, except any that an order of spins or orbitals brings, so the crystal may be unstable against one.", "The values with spin–orbit coupling rest on a further run, with no atom moved. All the others leave it out.", "The hull is built from a list of measured and predicted phases of these elements, in the same method. Most of those were relaxed by a learned potential and then loosely by DFT, which in a few left the potential's cell as it was.", "Our list of phases has no other structure of this formula, so none was compared.", "Dy is calculated as trivalent, with its 4f electrons held in the core, so their moment and levels are left out. Its PAW file is pslibrary's, regenerated with an added f projector that was set by agreement with VASP.", "Holding 4f in the core leaves false steps in formation energy from one lanthanide to the next. The energy above the hull mostly cancels these steps. A frozen 4f shell overstates the lanthanides' contraction. In our r²SCAN tests against measured cells, insulators' volumes were typically 2% too large with Pr or Nd and 1 to 2% too small with Dy to Tm, against 0.5% too large with Y, La or Lu.", "With spin–orbit coupling a gap in r²SCAN is usually too narrow, so it needn't be nearer the real one than the gap without.", "Its values with spin–orbit coupling are our DFT code's without it, plus the changes that VASP finds in r²SCAN, since our DFT code can't add it with our PAW files that hold 4f electrons in the core."], "caution": "Some of these results are doubtful; see the notes after them.", "structure": {"cell": {"a": 9.536}, "sites": [["Dy", "12a", 0.375, 0, 0.25], ["Cu", "12b", 0.875, 0, 0.25], ["Sb", "16c", 0.0787, 0.0787, 0.0787]], "relaxed_in": "r²SCAN", "before_relaxation": {"source": "a calculated one from the Materials Project", "space_group": "I-43d", "cell": {"a": 9.538}, "sites": [["Dy", "12a", 0.375, 0, 0.25], ["Cu", "12b", 0.875, 0, 0.25], ["Sb", "16c", 0.0788, 0.0788, 0.0788]]}}, "values": {"formation_energy_eV_per_atom": -0.841, "energy_above_hull_meV_per_atom": 0, "band_gap_eV": 0.43, "gap_is_direct": false, "least_direct_gap_eV": 0.48, "density_g_per_cm3": 8.92, "volume_Å3_per_atom": 21.68, "magnetic_order_without_4f_moments": "none", "formation_energy_with_spin_orbit_eV_per_atom": -0.837, "band_gap_with_spin_orbit_eV": 0.33, "least_direct_gap_with_spin_orbit_eV": 0.4, "dimensions_of_bonding": 3, "is_polar": false, "nearest_neighbours_Å": {"Cu–Sb": 2.65, "Dy–Cu": 2.92}, "neighbours": {"Dy": "4 Cu at 2.92 Å and 8 Sb (4 at 3.25 and 4 at 3.35 Å)", "Cu": "4 Sb at 2.65 Å and 4 Dy at 2.92 Å", "Sb": "3 Cu at 2.65 Å and 6 Dy (3 at 3.25 and 3 at 3.35 Å)"}, "shortest_distances_of_other_pairs_Å": {"Sb–Sb": 3.6}, "lowest_mixture_of_other_formulas": [{"formula": "DySb", "space_group": "Fm-3m", "share_of_atoms": 0.4, "formation_energy_eV_per_atom": -1.387, "structure_is_from": "the Materials Project"}, {"formula": "DyCuSb2", "space_group": "P4/nmm", "share_of_atoms": 0.4, "formation_energy_eV_per_atom": -0.703, "structure_is_from": "the Materials Project"}, {"formula": "Cu", "share_of_atoms": 0.2}], "energy_above_that_mixture_meV_per_atom": -5}, "notes_on_the_results": {"notes": ["With a gap as narrow as this crystal's, r²SCAN can put the wrong valley lowest, as it does in Ge.", "The formation energy is relative to hcp Dy (taken without spin, though weak 5d moments would lower it by about 20 meV per atom), fcc Cu and rhombohedral Sb.", "The relaxed crystal is itself among the listed phases, one from the Materials Project, and the Materials Project or the COD lists a sample in its space group.", "No moments survive from a start with parallel spins.", "The band gap is indirect, from a point near k = (0.24, 0.05, 0) to Γ. At their nearest, the two edges' k-points lie 0.16 Å⁻¹ apart. The least direct gap lies at Γ. Here k is in the reciprocal axes of the conventional cell.", "In VASP's r²SCAN, the gap with spin–orbit coupling is 0.34 eV, against 0.44 eV without it. Its band edges weren't searched for again with spin–orbit coupling, so its gap with that may be too wide.", "Without spin–orbit coupling, a narrow gap in r²SCAN of a compound of Sb, Te, Hg or Tl can be too wide as well as too narrow."]}, "run_times": {"relaxation_and_ground_state": ["The learned potential PET-OMat, first guess at the structure, which DFT may not use (20 atoms): 9 s on 4 vCPUs (AMD EPYC).", "Our DFT code, r²SCAN single point, 3 runs (20 atoms): from 27 s (5×5×5 k-mesh) to 33 s (128 k-points) on 4 vCPUs (AMD EPYC), summing to 89 s.", "Our DFT code, r²SCAN relaxation (20 atoms, 4×4×4 k-mesh, 4 steps): 16 s on 16 vCPUs (AMD EPYC).", "Our DFT code, r²SCAN single point with band energies (20 atoms, 4×4×4 k-mesh, bands at 33 k-points): 21 s on 16 vCPUs (AMD EPYC).", "Our DFT code, r²SCAN single point with band energies (20 atoms, 4×4×4 k-mesh, bands at 9 k-points): 26 s on 4 vCPUs (AMD EPYC)."]}}